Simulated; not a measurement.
{"formula": "Eu2Si5N8", "space_group": "Pmn2_1", "property": "relaxed structure and formation energy", "method": {"name": "r²SCAN", "program": "dft", "known_error": "On compounds other than oxides and halides in our tests, it missed measured formation enthalpies by 0.06 eV per atom and volumes by 1.6% on average. Its competing phases and elements may have used any of our builds. Put on one zero, their energies agreed within 0.13 meV per atom in nine of ten, but about one magnetic run in fifty ended in another state."}, "notes": ["A learned potential took the relaxation's first steps, and DFT finished it. No distortion of lower symmetry was looked for, except any that an order of spins or orbitals brings, so the crystal may be unstable against one.", "The hull is built from a list of measured and predicted phases of these elements, in the same method. Most of those were relaxed by a learned potential and then loosely by DFT, which in a few left the potential's cell as it was.", "A label such as Eu1 counts that element's sites, in the structure's order.", "r²SCAN can make the volume of a compound of divalent Eu 5% too small.", "r²SCAN can choose the wrong magnetic order, or give one to a crystal that really has none."], "caution": "Some of these results are doubtful; see the notes after them.", "values": {"formation_energy_eV_per_atom": -1.382, "energy_above_hull_meV_per_atom": 0, "cohesive_energy_eV_per_atom": 5.78, "band_gap_eV": 0.61, "gap_is_direct": true, "least_direct_gap_eV": 0.61, "density_g_per_cm3": 5.11, "volume_Å3_per_atom": 12.05, "magnetic_order": "ferromagnetic", "kind_of_order_is_decided_in_this_method": false, "net_moment_μB_per_formula_unit": 14.0, "dimensions_of_bonding": 3, "is_polar": true, "nearest_neighbours_Å": {"Si–N": 1.67, "Eu–N": 2.52}, "neighbours": {"Eu1": "10 N at 2.52 to 3.27 Å, 6 Si at 3.12 to 3.48 Å and 3 Eu (1 at 3.38 and 2 at 3.51 Å) [1 more N at 3.76 Å]", "Eu2": "10 N (3 at 2.53 to 2.56 and 7 at 2.89 to 3.42 Å), 9 Si at 3.27 to 3.70 Å and 3 Eu (1 at 3.38 and 2 at 3.51 Å) [1 more N at 3.96 Å]", "Si1, Si2 and Si4": "4 N at 1.67 to 1.77 Å [SiN₄ tetrahedron, angles 105 to 115°]", "Si3": "4 N (3 at 1.71 and 1 at 1.72 Å), 2 Si at 3.01 Å and 1 Eu at 3.12 Å [SiN₄ tetrahedron, angles 106 to 120°]", "N1 and N2": "3 Si at 1.74 to 1.76 Å and 1 Eu at 2.92 to 3.27 Å", "N3 and N4": "2 Si at 1.67 to 1.72 Å (138 to 142° apart) and 3 Eu (1 at 2.52 to 2.53 and 2 at 2.89 Å)", "N5": "2 Si at 1.69 and 1.71 Å (125° apart) and 3 Eu (1 at 2.56, 1 at 2.68 and 1 at 3.19 Å)", "N6": "3 Si (1 at 1.76 and 2 at 1.77 Å) and 2 Eu at 3.00 and 3.27 Å"}, "shortest_distances_of_other_pairs_Å": {"Si–Si": 2.83}, "lowest_mixture_of_other_formulas": [{"formula": "EuSiN2", "space_group": "P2_1/c", "share_of_atoms": 0.533, "formation_energy_eV_per_atom": -1.378, "structure_is_by_analogy": true}, {"formula": "Si3N4", "space_group": "P6_3/m", "share_of_atoms": 0.467, "formation_energy_eV_per_atom": -1.283, "structure_is_from": "the Materials Project"}], "energy_above_that_mixture_meV_per_atom": -48}, "measured": ["Measured at an unlisted temperature: a = 5.709 Å, b = 6.821 Å and c = 9.329 Å (Huppertz and Schnick, Acta Crystallographica C, 1997; COD 2006835). The relaxed volume is 0.5% smaller. In the measured cell, the relaxed fractional coordinates put every atom within 0.04 Å of its measured place.", "Measured: volume 12.11 Å³/atom (293 K, diffraction)."], "structure": {"cell": {"a": 5.696, "b": 6.81, "c": 9.323}, "sites": [["Eu", "2a", 0, 0.1123, 0], ["Eu", "2a", 0, 0.1235, 0.362], ["Si", "2a", 0, 0.5797, 0.905], ["Si", "2a", 0, 0.5978, 0.463], ["Si", "2a", 0, 0.9451, 0.6879], ["Si", "4b", 0.2482, 0.6664, 0.1826], ["N", "2a", 0, 0.4143, 0.5925], ["N", "2a", 0, 0.5749, 0.0938], ["N", "2a", 0, 0.8105, 0.8443], ["N", "2a", 0, 0.8274, 0.5257], ["N", "4b", 0.2486, 0.0867, 0.6943], ["N", "4b", 0.2496, 0.556, 0.3545]], "relaxed_in": "r²SCAN", "before_relaxation": {"source": "a measured one from the Crystallography Open Database", "space_group": "Pmn2_1", "cell": {"a": 5.709, "b": 6.821, "c": 9.329}, "sites": [["Eu", "2a", 0, 0.1162, 0], ["Eu", "2a", 0, 0.1286, 0.3662], ["Si", "2a", 0, 0.581, 0.907], ["Si", "2a", 0, 0.5972, 0.4662], ["Si", "2a", 0, 0.9452, 0.6906], ["Si", "4b", 0.248, 0.6664, 0.1853], ["N", "2a", 0, 0.4152, 0.5962], ["N", "2a", 0, 0.5736, 0.0963], ["N", "2a", 0, 0.8114, 0.8456], ["N", "2a", 0, 0.8267, 0.5282], ["N", "4b", 0.2481, 0.0876, 0.6981], ["N", "4b", 0.2484, 0.5548, 0.3581]]}}, "notes_on_the_results": {"notes": ["Through its 10 N, each Eu shares faces with 2 Eu and 2 Si, edges with 2 Eu and 6 Si, and corners with 8 Eu and 5 Si. Through their 4 N, Si1 and Si2 each share a face with 1 Eu, edges with 2 Eu, and corners with 1 Eu and 7 Si (Si–N–Si 116 to 142°). Through its 4 N, Si3 shares faces with 2 Eu, edges with 4 Eu, and corners with 4 Si (Si–N–Si 125 to 142°). Through its 4 N, Si4 shares edges with 2 Eu, and corners with 4 Eu and 7 Si (Si–N–Si 108 to 125°).", "The formation energy is relative to distorted bcc Eu (antiferromagnetic in r²SCAN), diamond Si and N₂ molecules.", "Another structure of this formula, one built by analogy with a form of Ca₂Si₅N₈, in space group Cc, lies 8 meV per atom above the crystal.", "The relaxed crystal is itself among the listed phases, and the Materials Project or the COD lists a sample in its space group.", "The magnetic order is undecided, since the lowest states are too close to rank with confidence.", "The band gap is direct, at Γ. Both edges of the gap belong to the majority spin. r²SCAN puts europium's filled 4f states too high, so the real gap may be much wider than r²SCAN's."]}, "run_times": {"relaxation_and_ground_state": ["The learned potential PET-OMat, first guess at the structure, which DFT may not use (30 atoms): 9 s on 4 vCPUs (Intel Xeon).", "r²SCAN single point (30 atoms, 36 k-points, spin-polarised): 62 s on 4 vCPUs (AMD EPYC).", "r²SCAN single point, 24 runs (spin-polarised): from 14 s (30 atoms, 72 k-points, light settings) to 68 s (120 atoms, 16 k-points, light settings) on 16 vCPUs (AMD EPYC), summing to 14 min.", "r²SCAN relaxation (30 atoms, 72 k-points, spin-polarised, 6 steps): 45 s on 16 vCPUs (AMD EPYC).", "r²SCAN single point with band energies, 3 runs (30 atoms, 120 k-points, spin-polarised): from 38 s (bands at 6 k-points) to 96 s (bands at 89 k-points) on 16 vCPUs (AMD EPYC), summing to 3.0 min.", "Together these used 4.7 vCPU-hours."]}}